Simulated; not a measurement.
{"formula": "Sc2FePt9", "space_group": "P4/mmm", "property": "Bader charges", "method": {"name": "r²SCAN, with Bader's analysis of the density", "program": "our DFT code", "known_error": "In our tests on over 100 crystals, our DFT code's and VASP's mean charges of an element differed by 0.01 e in the median, and by about 0.3 e at most, in perchlorates, where our DFT code's match a calculation with all the electrons."}, "notes": ["Sites are numbered by element in the order of the structure's list, and are given only where an element's atoms differ by 0.05 e or more.", "A Bader charge is not an oxidation state: in a salt it's usually smaller, and in an alloy it also counts how the atoms share the space.", "Our own script averages the atoms' charges, and gives any maximum of the density on a bond between two like atoms of a non-metal or metalloid to those atoms.", "Electrons between the atoms, as in an electride, count as an atom's unless the density has a maximum there.", "The values leave out spin–orbit coupling.", "The remaining notes are on the crystal's structure and ground state.", "r²SCAN puts the magnetic metals Cr, Fe and Co too low in energy beside many of their compounds, so one that has been made can seem unstable, most of all where that element is among its competing phases.", "r²SCAN can give a metal moments that are too large, or that the real one lacks, and can choose the wrong order."], "values": {"mean_charges_e": {"Sc": 1.72, "Fe": 1.06, "Pt": -0.5}, "charges_of_unlike_sites_e": {"Pt1": -0.33, "Pt2": -0.57, "Pt3": -0.58, "Pt4": -0.47}, "mean_basin_volumes_Å3": {"Sc": 9.1, "Fe": 9.6, "Pt": 17.4}}, "structure": {"cell": {"a": 3.952, "c": 11.832}, "sites": [["Sc", "2g", 0, 0, 0.3311], ["Fe", "1a", 0, 0, 0], ["Pt", "1c", 0.5, 0.5, 0], ["Pt", "2e", 0, 0.5, 0.5], ["Pt", "2h", 0.5, 0.5, 0.3304], ["Pt", "4i", 0, 0.5, 0.1601]], "relaxed_in": "r²SCAN", "starting_structure": "a calculated one from the Alexandria database"}, "ground_state": {"method": "r²SCAN", "program": "our DFT code", "energy_above_hull_meV_per_atom": 4, "magnetic_order": "ferromagnetic"}, "run_times": {"this_property": ["Our DFT code, r²SCAN single point with Bader charges (12 atoms, 486 k-points, spin-polarised): 32 s on 16 vCPUs (AMD EPYC)."]}}